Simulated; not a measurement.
{"formula": "Ag5IO6", "space_group": "R-3c", "property": "relaxed structure and ground state", "method": {"name": "B3LYP", "program": "dft", "in_general": "The crystal is relaxed with density functional theory in a plane-wave PAW code, using B3LYP, a hybrid functional that was fitted to molecules, with a fifth of exact exchange, with spin. DFT starts from a learned potential's guess (PET-MAD or PET-OMat) where that lies near the starting structure, and from the starting structure too where the guess goes far. A few collinear magnetic orders are tried wherever a moment survives, and the relaxation keeps the starting symmetry unless such an order lowers it. All this is at 0 K, for perfectly ordered crystals, without zero-point energy, spin–orbit coupling, a Hubbard U or long-range dispersion forces. Here r²SCAN relaxes each crystal first and searches its magnetic orders. B3LYP then relaxes it again on a coarser k-mesh, and its energy is corrected to the usual mesh by the change that r²SCAN shows between the two. In HSE06, where we tested it, that leaves an error of about 2 meV per atom in an insulator, and up to 20 in a metal. Where both functionals give a crystal no moments and a gap of over 0.15 eV, and r²SCAN shows that the coarser mesh displaces its structure, that is corrected in the same way."}, "structure": {"cell": {"a": 6.076, "c": 32.899}, "sites": [["Ag", "12c", 0, 0, 0.1534], ["Ag", "18e", 0.3005, 0, 0.25], ["I", "6b", 0, 0, 0], ["O", "36f", 0.054, 0.2808, 0.4667]], "relaxed_in": "B3LYP", "starting_structure": "a measured one from the Crystallography Open Database", "before_relaxation": {"space_group": "R-3c", "cell": {"a": 5.937, "c": 32.147}, "sites": [["Ag", "12c", 0, 0, 0.1555], ["Ag", "18e", 0.3046, 0, 0.25], ["I", "6b", 0, 0, 0], ["O", "36f", 0.033, 0.2779, 0.4659]]}}, "values": {"volume_Å3_per_atom": 14.61, "density_g_per_cm3": 7.22, "formation_energy_eV_per_atom": -0.166, "band_gap_eV": 1.44, "least_direct_gap_eV": 1.49, "magnetic_order": "none"}, "measured": ["Measured at an unlisted temperature: a = 5.937 Å and c = 32.147 Å (Kovalevskiy and Jansen, Zeitschrift für anorganische und allgemeine Chemie, 2006; COD 1509923). The relaxed volume is 7.2% larger. In the measured cell, the relaxed fractional coordinates put every atom within 0.12 Å of its measured place."], "notes_on_the_results": {"notes": ["Relaxed Ag₅IO₆: space group R-3c, 24 atoms in the primitive cell, 14.61 Å³ per atom, 7.22 g/cm³", "Neighbours: Ag1 has 6 O (3 at 2.60 and 3 at 2.61 Å) and 3 Ag at 3.14 Å. Ag2 has 6 O (2 at 2.23, 2 at 2.83 and 2 at 2.92 Å, the nearest two 163° apart) and 4 Ag (2 at 3.14 and 2 at 3.16 Å). I has 6 O at 1.91 Å [IO₆ octahedron]. O has 1 I at 1.91 Å and 5 Ag (1 at 2.23 and 4 at 2.60 to 2.92 Å).", "DFT ends in this structure both from the starting structure and from a learned potential's guess. Those two relaxations were in r²SCAN, from whose result B3LYP went on.", "Formation energy: −0.166 eV per atom, from fcc Ag (space group Fm-3m), solid I₂ (space group Cmce) and O₂ molecules.", "Magnetism: no moments. No lower state with moments came from a search in r²SCAN, or from a start with high spins in B3LYP.", "r²SCAN had relaxed the crystal to 13.63 Å³ per atom.", "Band gap (B3LYP): 1.44 eV, indirect, from a point near k = (0.26, 0, 0.33) to Γ. The least direct gap is 1.49 eV, at Γ. On this structure r²SCAN's gap is 0.29 eV, and its least direct gap is 0.33 eV. Here k is in the reciprocal axes of the conventional cell."]}, "run_times": {"this_calculation": ["r²SCAN single point, 5 runs (24 atoms): from 6 s (49 k-points, light settings) to 33 s (32 k-points, spin-polarised) on 4 vCPUs, summing to 1.8 min.", "r²SCAN single point, 5 runs (24 atoms): from 7 s (196 k-points) to 44 s (200 k-points) on 16 vCPUs, summing to 1.7 min.", "r²SCAN relaxation, 2 runs (24 atoms): 7 s (32 k-points, 5 steps) and 8 s (64 k-points, 6 steps) on 16 vCPUs (AMD EPYC).", "B3LYP single point, 2 runs (24 atoms): 25 s (49 k-points) and 30 s (32 k-points) on 16 vCPUs (AMD EPYC).", "B3LYP single point (24 atoms, 32 k-points, spin-polarised): 38 s on 32 vCPUs (AMD EPYC).", "B3LYP single point (24 atoms, 32 k-points): 64 s on 16 vCPUs (AMD EPYC).", "B3LYP single point (24 atoms, 32 k-points, spin-polarised): 79 s on 32 vCPUs (AMD EPYC).", "PBEsol+U single point (24 atoms, 16 k-points, spin-polarised): 6 s on 4 vCPUs (AMD EPYC).", "B3LYP relaxation (24 atoms, 32 k-points, 6 steps): 93 s on 16 vCPUs (AMD EPYC).", "r²SCAN single point with band energies, 2 runs (24 atoms, 64 k-points): 9 s (bands at 22 k-points) and 12 s (bands at 49 k-points) on 16 vCPUs (Intel Xeon).", "B3LYP single point with band energies (24 atoms, 49 k-points, bands at 2 k-points): 82 s on 16 vCPUs (Intel Xeon).", "Together these used 3.1 vCPU-hours."]}}